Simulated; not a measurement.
{"formula": "K4Pa3UN8", "space_group": "R-3m", "property": "electric field gradients and quadrupole couplings", "method": {"name": "r²SCAN", "program": "dft", "known_error": "In our tests on 74 crystals, none a known magnet or with a U, 83 quadrupole couplings lay typically 10% from the measured ones, but small ones can be far off, and in four salts with nearly degenerate d orbitals Fe's Mössbauer splittings were mostly 1.6 to 3 times too large."}, "notes": ["The gradients are for atoms at rest. Vzz is the tensor's principal value of largest size. A coupling is the size of eQVzz/h, for the isotope's tabulated quadrupole moment Q (Stone, IAEA, INDC(NDS)-0833, 2021). A site's number counts its element's sites in the structure's order.", "Spin–orbit coupling is left out, which can move the gradients at and beside Pa and U. In our tests it moved some heavy elements' by next to nothing, and Bi's in Bi₂Se₃ by over half.", "The gradients are those of the magnetic state, whose order, uneven filling of the orbitals or slight distortion can give a site a gradient or an asymmetry that the structure's symmetry forbids. Where it makes a site's atoms differ, the largest is given. An NQR line leaves out the hyperfine field of that order, which would split it.", "The remaining notes are on the crystal's structure and ground state.", "Few compounds of Pa have been made, so a missing competing phase is likelier than usual.", "A partly filled 5f shell has several states in r²SCAN, and a calculation can end in one that is up to 0.1 eV per atom above the lowest, with another gap and another ranking of the magnetic orders. In our tests against measurement, r²SCAN bound U₂N₃ too strongly, by 0.12 to 0.15 eV per atom, though it had UN's formation energy right.", "The ground state's moments on uranium are the spins alone, without the orbital moments that spin–orbit coupling brings. The real moments on uranium, and their order, may be quite different, or they may vanish.", "r²SCAN puts the filled 5f levels of uranium too high and the empty ones too low, so the real gap may be much wider than r²SCAN's.", "With spin–orbit coupling a gap in r²SCAN is usually too narrow, so it needn't be nearer the real one than the gap without.", "r²SCAN can choose the wrong magnetic order, or give one to a crystal that really has none."], "structure": {"cell": {"a": 7.17, "c": 19.137}, "sites": [["K", "3a", 0, 0, 0], ["K", "9e", 0.5, 0, 0], ["Pa", "9d", 0.5, 0, 0.5], ["U", "3b", 0, 0, 0.5], ["N", "6c", 0, 0, 0.2202], ["N", "18h", 0.1652, 0.8348, 0.5537]], "relaxed_in": "r²SCAN", "starting_structure": "a calculated one from the Alexandria database"}, "values": {"sites": {"K1": {"Vzz_1e21_V_per_m2": -4.18, "asymmetry": 0.0, "isotope": "39K", "quadrupole_coupling_size_MHz": 6.1, "highest_NQR_line_MHz": 3.05}, "K2": {"Vzz_1e21_V_per_m2": -4.44, "asymmetry": 0.06, "isotope": "39K", "quadrupole_coupling_size_MHz": 6.47, "highest_NQR_line_MHz": 3.24}, "Pa": {"Vzz_1e21_V_per_m2": null}, "U": {"Vzz_1e21_V_per_m2": null}, "N1": {"Vzz_1e21_V_per_m2": 2.14, "asymmetry": 0.0, "Vzz_axis": "along c", "isotope": "14N", "quadrupole_coupling_size_MHz": 1.06, "highest_NQR_line_MHz": 0.792}, "N2": {"Vzz_1e21_V_per_m2": 1.88, "asymmetry": 0.21, "Vzz_axis": "at 58° to its shortest bond (to U)", "isotope": "14N", "quadrupole_coupling_size_MHz": 0.93, "highest_NQR_line_MHz": 0.746}}}, "ground_state": {"method": "r²SCAN", "program": "dft", "energy_above_hull_meV_per_atom": 0, "magnetic_order": "antiferromagnetic"}, "notes_on_the_results": {"notes": ["In 10²¹ V/m², Vzz comes out as +89.0 (asymmetry 0.03) at Pa and +79.9 (asymmetry 0.00) at U. That isn't given as a value, since the f shell may be partly filled, and this calculation can't be relied on for which of its orbitals are filled.", "By Löwdin's projections, N1's p orbital along the axis of Vzz holds 1.35 electrons, and the two across it 1.37 each on average; N2's p orbital along the axis of Vzz holds 1.36 electrons, and the two across it 1.37 each on average. These counts move charge from anions to cations, so they compare only between sites with like neighbours, and to about 0.03 electron. In our tests an imbalance of under 0.2 electron followed the gradient poorly.", "The remaining notes are on the crystal's structure and ground state.", "The spins lie 7.2 Å or more apart and hardly couple, so they would be paramagnetic at all but the lowest temperatures."]}, "run_times": {"this_property": ["r²SCAN single point with electric field gradients (32 atoms, 100 k-points, spin-polarised): 40 s on 16 vCPUs (AMD EPYC).", "r²SCAN single point (32 atoms, 100 k-points, spin-polarised): 99 s on 16 vCPUs (Intel Xeon).", "Together these used 37 vCPU-minutes."]}}